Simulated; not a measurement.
{"material": "amorphous SiO₂/largely crystalline HfO₂ with an oxide layer of 50% Sr and 50% Ti", "family": "dipole layers between amorphous silica and largely crystalline hafnia", "design": {"dopant": "Sr", "codopant": "Ti", "share": 50}, "added_cations_1e14_per_cm2": {"Sr": 3.63, "Ti": 3.63}, "method": "Learned potentials made this structure. NEP89 quenched the two films, and PET-MAD relaxed them, and then, with every mass set to 25 u, melted the middle of the stack at 5000 K, held it at 3200 K for 4.5 ps, cooled it to 1400 K in 9 ps and then to 100 K, and relaxed it. r²SCAN at 500 eV (PAW, Γ point, dipole correction) then relaxed it for up to 12 steps, towards 0.12 eV/Å. Atoms tagged 0 stayed where the potentials put them, and those tagged 2 moved as one body. The undoped stacks' and crystalline oxides' values were calculated beforehand in the DFT code, with the same PAW files. A threshold shift is the vacuum step of a blank, which is the same stack with a layer of HfO₂, less this stack's.", "check_against_measurements": "This method missed its check: for six elements, differences between mean shifts were 0.32 V off, where 0.25 was allowed and predicting no change gives 0.44. That supports a large change's direction, and not its size. The other quantities are unchecked. Measured with Sr alone, in other stacks: the most negative of five caps of unknown dose (Kirsch et al., Applied Physics Letters, 2008), whose shifts were 0.25 to 0.6 V in size (Sivasubramani et al., VLSI Symposium 2007). Measured with Ti alone, in other stacks: about +0.25 V for 1 nm of its oxide (Maeng et al., Applied Physics Letters 96, 082905, 2010).", "limits": "There is no silicon channel, gate metal or fixed charge, and the layer was put at the interface by hand. The potentials have no explicit long-range electrostatics. PET-MAD's energies favour large dipoles more than r²SCAN's do, so it probably exaggerates differences between layers. The slab's free faces can set its gap. The melt's height is fixed by an assumed volume for each oxide, which the added thickness mostly repeats.", "note": "This is one small glass. Its step scatters from glass to glass by 0.6 to 1.2 V, depending on the layer, so only the mean of many is a prediction. A state's shares are as the DFT code divides it among the atoms, and another division would give other shares.", "zero_of_the_shifts": "The blank only adds HfO₂ to HfO₂, which should shift nothing, yet its vacuum step lies 0.26 ± 0.05 V from that of the stack with no layer, for an unknown cause. So the zero of these shifts is unsure by about that much, and those from the blank were mostly more negative than the measured ones.", "threshold_shift_of_all_cells_V": {"mean": -0.597, "standard_error": 0.075, "cells": 128, "mean_from_the_stack_with_no_layer": -0.332}, "r2SCAN": {"vacuum_step_hafnia_less_silica_eV": -0.787, "slab_gap_eV": 3.218, "highest_filled_state_shares": {"O": 0.94, "Si": 0.04, "Hf": 0.0, "Sr": 0.01, "Ti": 0.0}, "lowest_empty_state_shares": {"O": 0.22, "Si": 0.0, "Hf": 0.05, "Sr": 0.0, "Ti": 0.72}, "threshold_shift_V": -0.706, "largest_force_left_eV_per_angstrom": 0.1, "dopants": {"Sr": {"effective_coordination_number": 6.29, "oxygen_bond_angstrom": 2.564, "share_of_its_oxygens_on_Si": 0.43, "share_of_its_oxygens_on_Hf": 0.52}, "Ti": {"effective_coordination_number": 4.14, "oxygen_bond_angstrom": 1.862, "share_of_its_oxygens_on_Si": 0.24, "share_of_its_oxygens_on_Hf": 0.65}}, "Si_O_Si_bridges": 43, "oxygens_on_one_Si": 9, "O_O_bonds": 0}, "HSE06_on_that_structure": {"vacuum_step_hafnia_less_silica_eV": -0.873, "slab_gap_eV": 4.54}, "structure_from_the_learned_potentials": {"cell_angstrom": [10.5, 10.5, 29.0], "elements": "O Si Si O O Si Si O O Si O O Si O O O O O Si O O O O O O O O O Si O O Si O O O Si Si O O O Si O O O Si O O Si O O Si Si Si O Si O O O O Si O O Si Si Si O Si Si O O O O Hf Hf O Hf Hf O O O Hf Hf O O O O O O O O O O Hf O O O Hf Hf Hf O O O O O O Hf O Hf O O O O O O O O O Hf Hf Hf O O O Hf O O O Hf O O Hf Hf Hf O O Hf O O Hf O O Hf O Hf Sr Ti O O O O Sr O Sr O Ti O O O O Ti O Ti O Sr", "tags": "10001011111010010011000010101010111011110000100001011100011010100010011012111211221212221212222112122111222112121122222121111112121121222211112211111111111111111111", "positions_angstrom": [[10.003, 0.01, 10.007], [2.773, 7.508, 6.135], [5.548, 6.995, 6.939], [3.584, 1.217, 7.88], [2.862, 2.102, 10.417], [3.217, 6.475, 8.645], [0.081, 4.93, 10.569], [3.161, 3.767, 12.613], [3.949, 10.369, 10.371], [4.271, 0.152, 11.961], [8.386, 2.515, 9.173], [2.497, 7.604, 7.734], [3.229, 3.566, 14.239], [8.548, 8.969, 5.977], [0.393, 4.509, 6.713], [1.787, 8.206, 12.308], [6.854, 7.806, 7.451], [10.115, 5.268, 9.076], [3.895, 1.252, 9.479], [3.116, 0.249, 13.021], [9.142, 8.653, 8.547], [6.147, 5.694, 6.177], [2.276, 0.732, 5.747], [8.913, 0.657, 7.514], [1.457, 4.116, 10.644], [10.33, 0.14, 5.369], [1.317, 9.294, 14.671], [8.212, 4.478, 7.42], [0.709, 9.134, 13.147], [4.796, 1.503, 5.597], [9.404, 4.028, 11.249], [2.027, 4.667, 6.667], [2.842, 6.745, 10.216], [9.86, 8.228, 13.553], [5.299, 2.017, 9.734], [0.05, 9.358, 8.967], [5.529, 3.614, 9.64], [1.709, 3.126, 14.671], [8.179, 9.474, 11.971], [8.482, 1.671, 11.607], [6.69, 4.342, 6.878], [7.545, 0.778, 5.253], [4.416, 7.71, 5.982], [2.776, 3.269, 6.257], [8.652, 0.114, 10.938], [5.593, 3.934, 8.02], [2.401, 5.958, 5.699], [9.656, 5.201, 7.529], [9.346, 6.672, 6.918], [10.023, 2.532, 16.142], [8.824, 0.057, 5.982], [2.93, 3.614, 11.023], [1.527, 7.41, 10.935], [0.956, 8.385, 9.817], [1.202, 10.078, 6.075], [2.55, 5.073, 8.155], [4.798, 6.534, 8.299], [0.387, 6.31, 11.325], [4.216, 4.327, 10.287], [6.364, 1.635, 6.01], [6.827, 3.873, 10.616], [6.475, 1.238, 7.593], [8.237, 3.038, 10.697], [3.366, 1.736, 6.364], [7.773, 1.135, 8.576], [0.888, 9.844, 7.665], [8.48, 9.149, 13.543], [8.456, 7.984, 7.243], [6.737, 3.186, 5.765], [8.256, 6.978, 17.945], [7.473, 0.135, 9.788], [1.851, 8.677, 5.481], [4.578, 3.428, 19.63], [4.618, 2.196, 23.321], [8.329, 9.702, 18.064], [8.022, 3.114, 19.649], [1.156, 8.291, 19.528], [2.867, 1.047, 23.745], [5.557, 7.159, 16.793], [6.325, 10.048, 16.323], [2.865, 10.113, 22.218], [6.37, 10.111, 22.216], [8.211, 1.734, 18.098], [4.618, 3.448, 21.739], [6.198, 7.37, 19.455], [6.37, 8.739, 23.686], [9.868, 8.738, 23.697], [8.129, 8.7, 21.734], [0.976, 1.724, 18.187], [2.866, 6.3, 23.746], [6.555, 9.849, 20.043], [4.618, 0.724, 21.93], [9.865, 4.858, 22.222], [8.117, 5.976, 21.926], [6.369, 1.046, 23.744], [4.635, 10.3, 18.489], [8.121, 8.378, 19.594], [4.617, 7.446, 23.318], [3.037, 10.15, 15.08], [1.11, 8.7, 21.734], [8.12, 3.45, 21.737], [9.799, 9.795, 20.175], [6.641, 4.662, 16.148], [6.207, 2.118, 19.621], [1.117, 0.727, 21.929], [2.864, 4.859, 22.224], [4.616, 5.973, 21.931], [1.209, 3.247, 19.641], [5.691, 2.125, 16.934], [6.369, 3.488, 23.692], [3.146, 2.114, 19.208], [8.12, 0.727, 21.926], [5.718, 0.466, 12.361], [0.809, 9.736, 18.104], [1.117, 3.449, 21.742], [2.864, 8.739, 23.686], [6.368, 6.298, 23.744], [8.12, 2.194, 23.319], [6.368, 4.86, 22.221], [6.535, 5.829, 18.082], [4.619, 8.698, 21.734], [4.546, 8.912, 14.552], [3.056, 7.454, 19.298], [6.511, 0.539, 18.145], [2.688, 9.85, 20.077], [4.498, 2.606, 14.615], [9.837, 2.098, 20.043], [8.119, 7.446, 23.317], [0.821, 7.111, 17.754], [9.863, 3.486, 23.696], [9.808, 0.605, 18.683], [2.658, 0.312, 18.139], [1.114, 7.447, 23.318], [2.831, 4.492, 20.148], [9.864, 6.294, 23.746], [9.868, 10.108, 22.219], [9.868, 1.043, 23.747], [1.115, 5.975, 21.93], [4.599, 8.664, 19.669], [9.889, 7.262, 19.835], [8.199, 4.397, 18.099], [9.94, 5.758, 18.27], [2.868, 3.489, 23.697], [1.117, 2.193, 23.324], [6.62, 1.284, 14.416], [5.958, 8.474, 15.544], [2.528, 1.282, 16.284], [8.171, 3.23, 14.465], [7.396, 8.223, 14.359], [10.065, 4.608, 19.99], [3.058, 6.54, 16.976], [4.702, 4.575, 17.902], [9.833, 8.386, 16.156], [1.132, 4.234, 17.779], [5.13, 3.67, 16.225], [3.625, 4.751, 15.305], [0.252, 10.483, 12.489], [3.054, 9.246, 16.822], [6.412, 4.68, 19.998], [8.531, 3.962, 16.017], [8.7, 10.471, 14.43], [1.195, 2.802, 16.515], [9.597, 5.383, 16.134], [10.129, 1.958, 13.61]]}, "structure_after_r2SCAN": {"cell_angstrom": [10.5, 10.5, 29.0], "elements": "O Si Si O O Si Si O O Si O O Si O O O O O Si O O O O O O O O O Si O O Si O O O Si Si O O O Si O O O Si O O Si O O Si Si Si O Si O O O O Si O O Si Si Si O Si Si O O O O Hf Hf O Hf Hf O O O Hf Hf O O O O O O O O O O Hf O O O Hf Hf Hf O O O O O O Hf O Hf O O O O O O O O O Hf Hf Hf O O O Hf O O O Hf O O Hf Hf Hf O O Hf O O Hf O O Hf O Hf Sr Ti O O O O Sr O Sr O Ti O O O O Ti O Ti O Sr", "tags": "10001011111010010011000010101010111011110000100001011100011010100010011012111211221212221212222112122111222112121122222121111112121121222211112211111111111111111111", "positions_angstrom": [[10.02, 0.033, 9.989], [2.773, 7.508, 6.135], [5.548, 6.995, 6.939], [3.584, 1.217, 7.88], [2.867, 2.1, 10.368], [3.217, 6.475, 8.645], [0.1, 4.927, 10.564], [3.274, 3.758, 12.543], [4.045, 10.356, 10.331], [4.469, 0.046, 11.905], [8.386, 2.505, 9.179], [2.497, 7.604, 7.734], [3.447, 3.536, 14.152], [8.548, 8.969, 5.977], [0.393, 4.509, 6.713], [1.939, 8.163, 12.273], [6.854, 7.806, 7.451], [10.115, 5.268, 9.076], [3.921, 1.249, 9.47], [3.353, 0.143, 12.996], [9.142, 8.653, 8.547], [6.147, 5.694, 6.177], [2.276, 0.732, 5.747], [8.913, 0.657, 7.514], [1.473, 4.107, 10.649], [10.33, 0.14, 5.369], [1.53, 9.193, 14.655], [8.212, 4.478, 7.42], [0.914, 9.127, 13.131], [4.796, 1.503, 5.597], [9.433, 4.01, 11.236], [2.027, 4.667, 6.667], [2.86, 6.732, 10.205], [10.052, 8.231, 13.478], [5.322, 2.02, 9.744], [0.05, 9.358, 8.967], [5.549, 3.616, 9.637], [1.954, 3.049, 14.605], [8.338, 9.417, 11.914], [8.498, 1.648, 11.595], [6.69, 4.342, 6.878], [7.545, 0.778, 5.253], [4.416, 7.71, 5.982], [2.776, 3.269, 6.257], [8.653, 0.107, 10.896], [5.593, 3.934, 8.02], [2.401, 5.958, 5.699], [9.656, 5.201, 7.529], [9.346, 6.672, 6.918], [10.233, 2.522, 16.014], [8.824, 0.057, 5.982], [2.961, 3.61, 10.975], [1.555, 7.4, 10.923], [0.949, 8.382, 9.825], [1.202, 10.078, 6.075], [2.55, 5.073, 8.155], [4.798, 6.534, 8.299], [0.412, 6.307, 11.316], [4.226, 4.337, 10.228], [6.364, 1.635, 6.01], [6.842, 3.864, 10.624], [6.475, 1.238, 7.593], [8.253, 3.032, 10.706], [3.366, 1.736, 6.364], [7.773, 1.135, 8.576], [0.888, 9.844, 7.665], [8.673, 9.136, 13.489], [8.456, 7.984, 7.243], [6.737, 3.186, 5.765], [8.514, 6.854, 17.861], [7.471, 0.11, 9.764], [1.851, 8.677, 5.481], [4.84, 3.315, 19.489], [4.889, 2.048, 23.182], [8.561, 9.568, 17.899], [8.301, 2.991, 19.496], [1.432, 8.159, 19.404], [3.138, 0.899, 23.606], [5.808, 7.128, 16.768], [6.439, 10.028, 16.142], [3.136, 9.965, 22.078], [6.641, 9.964, 22.076], [8.472, 1.601, 17.985], [4.888, 3.301, 21.6], [6.464, 7.25, 19.376], [6.641, 8.591, 23.546], [10.139, 8.59, 23.558], [8.399, 8.553, 21.595], [1.228, 1.598, 18.04], [3.136, 6.152, 23.607], [6.827, 9.73, 19.896], [4.889, 0.576, 21.791], [10.136, 4.71, 22.082], [8.388, 5.829, 21.787], [6.639, 0.899, 23.605], [4.899, 10.234, 18.389], [8.382, 8.262, 19.47], [4.888, 7.298, 23.178], [3.288, 9.98, 15.013], [1.38, 8.552, 21.595], [8.391, 3.303, 21.598], [10.047, 9.657, 20.03], [6.894, 4.686, 16.01], [6.461, 2.007, 19.455], [1.387, 0.58, 21.789], [3.135, 4.712, 22.085], [4.887, 5.826, 21.792], [1.478, 3.111, 19.512], [6.011, 2.115, 16.762], [6.64, 3.34, 23.553], [3.399, 2.011, 19.065], [8.39, 0.579, 21.786], [5.933, 0.311, 12.278], [1.077, 9.606, 17.987], [1.387, 3.301, 21.602], [3.134, 8.592, 23.546], [6.638, 6.151, 23.605], [8.39, 2.046, 23.18], [6.638, 4.712, 22.082], [6.79, 5.733, 17.995], [4.889, 8.551, 21.595], [4.714, 8.641, 14.438], [3.33, 7.328, 19.193], [6.767, 0.432, 17.997], [2.954, 9.719, 19.938], [4.754, 2.609, 14.455], [10.112, 1.951, 19.903], [8.39, 7.298, 23.178], [1.094, 6.974, 17.65], [10.134, 3.338, 23.556], [10.064, 0.466, 18.544], [2.917, 0.199, 18.024], [1.385, 7.299, 23.179], [3.09, 4.359, 20.011], [10.135, 6.147, 23.607], [10.138, 9.96, 22.08], [10.138, 0.895, 23.607], [1.386, 5.827, 21.791], [4.867, 8.552, 19.527], [10.16, 7.125, 19.719], [8.479, 4.274, 17.934], [10.203, 5.643, 18.186], [3.138, 3.341, 23.558], [1.387, 2.045, 23.184], [6.846, 1.294, 14.283], [6.152, 8.39, 15.454], [2.805, 1.141, 16.15], [8.408, 3.266, 14.293], [7.631, 8.183, 14.315], [10.306, 4.458, 19.867], [3.321, 6.482, 16.841], [4.969, 4.494, 17.772], [10.028, 8.161, 16.055], [1.37, 4.115, 17.657], [5.404, 3.646, 16.08], [3.86, 4.725, 15.194], [0.537, 10.492, 12.47], [3.353, 9.1, 16.761], [6.693, 4.551, 19.856], [8.777, 3.984, 15.853], [8.89, 10.485, 14.321], [1.417, 2.689, 16.413], [9.837, 5.41, 15.98], [10.354, 1.974, 13.488]]}, "run_times": ["melt and quench of 2 cells with the learned potential PET-MAD, 64 runs (164 atoms): 2,207 to 5,026 s each on 4 vCPUs (AMD EPYC, Intel Xeon).", "r²SCAN relaxation, 128 runs (164 atoms): 118 to 1,129 s each on 16 vCPUs (AMD EPYC, Intel Xeon).", "HSE06 single point, 4 runs (164 atoms): 443 to 894 s each on 16 vCPUs (AMD EPYC, Intel Xeon)."]}